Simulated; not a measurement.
{"formula": "ScIrIn5", "space_group": "P4/mmm", "property": "electric field gradients and quadrupole couplings", "method": {"name": "r²SCAN", "program": "dft", "known_error": "These runs use's own PAW data, which differ from the ground state's."}, "notes": ["The gradients are for atoms at rest. Vzz is the tensor's principal value of largest size. A coupling is the size of eQVzz/h, for the isotope's tabulated quadrupole moment Q (Stone, IAEA, INDC(NDS)-0833, 2021). A site's number counts its element's sites in the structure's order.", "Spin–orbit coupling is left out, which can move the gradients at and beside Ir and In. In our tests it moved some heavy elements' by next to nothing, and Bi's in Bi₂Se₃ by over half.", "At Sc, In1 and In2, a coarser mesh of k-points may change the gradient by up to a quarter, or by 0.04 × 10²¹ V/m² where it is small."], "caution": "Some of these results are doubtful; see the notes after them.", "values": {"sites": {"Sc": {"Vzz_1e21_V_per_m2": -0.42, "asymmetry": 0.0, "isotope": "45Sc", "quadrupole_coupling_size_MHz": 2.21, "highest_NQR_line_MHz": 0.475}, "Ir": {"Vzz_1e21_V_per_m2": 5.88, "asymmetry": 0.0, "Vzz_axis": "along c", "isotope": "191Ir", "quadrupole_coupling_size_MHz": 116, "highest_NQR_line_MHz": 58.0}, "In1": {"Vzz_1e21_V_per_m2": 5.08, "asymmetry": 0.0, "isotope": "115In", "quadrupole_coupling_size_MHz": 94.9, "highest_NQR_line_MHz": 15.8}, "In2": {"Vzz_1e21_V_per_m2": 21.0, "asymmetry": 0.53, "isotope": "115In", "quadrupole_coupling_size_MHz": 391, "highest_NQR_line_MHz": 63.7}}}, "structure": {"cell": {"a": 4.589, "c": 7.289}, "sites": [["Sc", "1a", 0, 0, 0], ["Ir", "1b", 0, 0, 0.5], ["In", "1c", 0.5, 0.5, 0], ["In", "4i", 0, 0.5, 0.2945]], "relaxed_in": "r²SCAN", "starting_structure": "a calculated one from the Alexandria database"}, "ground_state": {"method": "r²SCAN", "program": "dft", "energy_above_hull_meV_per_atom": 0, "magnetic_order": "none"}, "notes_on_the_results": {"notes": ["At Ir, a coarser mesh of k-points changes the gradient by 7%.", "By Löwdin's projections in the DFT code, Ir's d orbitals hold 8.26 electrons, and dxy + dx²−y² − (dxz + dyz)/2 − dz² is −0.01, with z along the axis of Vzz. These counts move charge from anions to cations, so they compare only between sites with like neighbours, and to about 0.03 electron. A positive imbalance makes Vzz more positive, but uneven p orbitals, which aren't counted, often outweigh it.", "The gradient at Ir is less sure than the known error says."]}, "run_times": {"this_property": ["r²SCAN single point with electric field gradients (7 atoms, 2,592 k-points): 51 s on 4 vCPUs (Intel Xeon).", "r²SCAN single point with electric field gradients on a coarser k-mesh as a check (7 atoms, 1,210 k-points): 18 s on 4 vCPUs (Intel Xeon).", "r²SCAN single point (7 atoms, 576 k-points): 20 s on 4 vCPUs (AMD EPYC).", "Together these used 5.9 vCPU-minutes."]}}